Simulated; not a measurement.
{"formula": "Bi2MnTiO6", "space_group": "R3", "property": "magnetic ground state among collinear orders", "method": {"name": "r²SCAN+U (U = 1.7 eV on Mn and 1.4 eV on Ti)", "program": "dft", "known_error": "On oxides and halides with a U in our tests, it told rightly whether a magnet has a net moment or is an antiferromagnet in 158 of 184, missed measured ordered moments by 0.3 μB on average, and gave an order to 10 of 11 that really have none. Its competing phases and elements may have used any of our builds. Put on one zero, their energies agreed within 0.13 meV per atom in nine of ten, but about one magnetic run in fifty ended in another state."}, "notes": ["The moments are spins alone, and a site's is that within a sphere whose radius is about 0.4 of its atom's shortest bond.", "A label such as O2 counts that element's sites, in the structure's order.", "The values with spin–orbit coupling rest on a further run, with no atom moved and the spins started along c. All the others leave it out.", "In our tests on oxides, the gap in r²SCAN with a U missed measured ones by 0.5 eV on average, and was about as often too wide as too narrow.", "With spin–orbit coupling a gap in r²SCAN+U is usually too narrow, so it needn't be nearer the real one than the gap without."], "caution": "Some of these results are doubtful; see the notes after them.", "values": {"magnetic_order": "antiferromagnetic", "kind_of_order_is_decided_in_this_method": true, "net_moment_μB_per_formula_unit": 0.0, "site_moments_μB": {"Mn": [4.13, -4.13], "O2": [0.03, -0.03]}, "with_spin_orbit": {"sizes_of_spin_moments_μB": {"Mn": 4.13}}, "without_it_on_the_same_k_points": {"sizes_of_spin_moments_μB": {"Mn": 4.13}}, "list_of_orders": [{"order": "the ground state's order (spins opposed in 2/3 of the Mn–Mn pairs at 5.68 Å and 1/3 at 5.75 Å)", "energy_meV_per_magnetic_atom": -1.2}, {"order": "spins opposed in 2/3 of the Mn–Mn pairs at 5.68 Å and 2/3 at 5.75 Å", "energy_meV_per_magnetic_atom": -1.0}, {"order": "spins opposed in none of the Mn–Mn pairs at 5.68 Å and all at 5.75 Å", "energy_meV_per_magnetic_atom": -0.7}, {"order": "parallel spins", "energy_meV_per_magnetic_atom": 0}]}, "structure": {"cell": {"a": 5.677, "c": 14.164}, "sites": [["Bi", "3a", 0, 0, 0], ["Bi", "3a", 0, 0, 0.496], ["Mn", "3a", 0, 0, 0.7207], ["Ti", "3a", 0, 0, 0.2161], ["O", "9b", -0.0018, 0.5672, 0.9429], ["O", "9b", 0.0985, 0.3733, 0.7811]], "relaxed_in": "r²SCAN+U (U = 1.7 eV on Mn and 1.4 eV on Ti)", "starting_structure": "a calculated one from the Alexandria database"}, "ground_state": {"method": "r²SCAN+U", "program": "dft", "energy_above_hull_meV_per_atom": 22}, "notes_on_the_results": {"notes": ["By their coarse meshes of k-points, the list's energies can be several meV off.", "Spins are opposed in 2/3 of the Mn–Mn pairs at 5.68 Å and in 1/3 at 5.75 Å. The spins form alternating (101) layers, 4.6 Å apart.", "This is the lowest state found from four collinear starts. The list's distances and energies, per Mn, are from rougher runs with fewer k-points, on the structure relaxed from parallel spins. With the full k-points, and relaxed only where that promised a gain, this state lies 1.2 meV per Mn below parallel spins. Relaxing this order promised next to no gain, so its structure is the one to which the parallel start relaxed."]}}